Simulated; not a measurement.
{"formula": "SnH2I2", "space_group": "C2/m", "property": "Mössbauer parameters", "of": {"nucleus": "119Sn"}, "method": {"name": "r²SCAN+rVV10", "program": "dft", "known_error": "In our tests its isomer shifts missed 27 measured ones by 0.12 mm/s on average, and its splittings were typically a quarter off, and too large for tin(II)."}, "notes": ["The parameters are for atoms at rest. Velocities are for the γ ray of 23.87 keV. The splitting has the sign of eQVzz, for the excited level's tabulated quadrupole moment Q of −132 mb (Stone, IAEA, INDC(NDS)-0833, 2021).", "The isomer shift is against CaSnO₃ or SnO₂, from the density at the nucleus by a straight line that is fitted to the measured shifts of 27 sites. How well it ranks similar crystals hasn't been tested.", "Spin–orbit coupling is left out, which can move the gradients at and beside Sn and I. In our tests it moved some heavy elements' by next to nothing, and Bi's in Bi₂Se₃ by over half.", "The remaining notes are on the crystal's structure and ground state.", "The gap in r²SCAN+rVV10 is typically 20 to 30% too narrow, by our tests."], "values": {"sites": {"Sn": {"isomer_shift_mm_per_s": 3.56, "quadrupole_splitting_mm_per_s": 0.84, "Vzz_1e21_V_per_m2": -9.82, "asymmetry": 0.48, "Vzz_axis": "along b"}}}, "structure": {"cell": {"a": 7.65, "b": 11.916, "c": 7.613, "beta": 112.3}, "sites": [["Sn", "4g", 0, 0.1615, 0], ["H", "4i", 0.3262, 0, 0.3428], ["H", "4i", 0.3769, 0, 0.276], ["I", "8j", 0.2492, 0.1757, 0.7482]], "relaxed_in": "r²SCAN+rVV10", "starting_structure": "a calculated one from the Open Quantum Materials Database"}, "ground_state": {"method": "r²SCAN+rVV10", "program": "dft", "energy_above_hull_meV_per_atom": 65, "magnetic_order": "none"}, "notes_on_the_results": {"notes": ["By Löwdin's projections, Sn's valence shell holds 1.89 s and 1.74 p electrons, of which the p orbital along the axis of Vzz holds 0.67 electrons, and the two across it 0.54 each on average. These counts move charge from anions to cations, so they compare only between sites with like neighbours, and to about 0.03 electron. In our tests an imbalance of under 0.2 electron followed the gradient poorly. In a few test crystals an s electron was worth about +3.6 mm/s of shift, and a p electron −0.4."]}, "run_times": {"this_property": ["r²SCAN+rVV10 single point with electric field gradients (10 atoms, 135 k-points): 22 s on 16 vCPUs (Intel Xeon).", "r²SCAN+rVV10 single point (10 atoms, 135 k-points): 16 s on 16 vCPUs (Intel Xeon).", "Together these used 10 vCPU-minutes."]}}